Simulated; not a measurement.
{"formula": "Ca2Ni4AlSn3", "space_group": "P-4m2", "property": "Mössbauer parameters", "of": {"nucleus": "119Sn"}, "method": {"name": "r²SCAN", "program": "dft", "known_error": "In our tests its isomer shifts missed 27 measured ones by 0.12 mm/s on average, and its splittings were typically a quarter off, and too large for tin(II)."}, "notes": ["The parameters are for atoms at rest. Velocities are for the γ ray of 23.87 keV. The splitting has the sign of eQVzz, for the excited level's tabulated quadrupole moment Q of −132 mb (Stone, IAEA, INDC(NDS)-0833, 2021). A site's number counts its element's sites in the structure's order.", "The isomer shift is against CaSnO₃ or SnO₂, from the density at the nucleus by a straight line that is fitted to the measured shifts of 27 sites. How well it ranks similar crystals hasn't been tested.", "Spin–orbit coupling is left out, which can move the gradients at and beside Sn. In our tests it moved some heavy elements' by next to nothing, and Bi's in Bi₂Se₃ by over half."], "values": {"sites": {"Sn1": {"isomer_shift_mm_per_s": 1.62, "quadrupole_splitting_mm_per_s": 0.46, "Vzz_1e21_V_per_m2": -5.52, "asymmetry": 0, "Vzz_axis": "along c"}, "Sn2": {"isomer_shift_mm_per_s": 1.77, "quadrupole_splitting_mm_per_s": -0.05, "Vzz_1e21_V_per_m2": 0.52, "asymmetry": 0.65, "Vzz_axis": "at right angles to c"}}, "mean_isomer_shift_mm_per_s": 1.72}, "structure": {"cell": {"a": 4.276, "c": 10.339}, "sites": [["Ca", "2g", 0, 0.5, 0.2481], ["Ni", "1a", 0, 0, 0], ["Ni", "1b", 0.5, 0.5, 0], ["Ni", "2g", 0, 0.5, 0.6272], ["Al", "1c", 0.5, 0.5, 0.5], ["Sn", "1d", 0, 0, 0.5], ["Sn", "2g", 0, 0.5, 0.871]], "relaxed_in": "r²SCAN", "starting_structure": "a guess, made by putting other elements into a known structure and scaling its cell"}, "ground_state": {"method": "r²SCAN", "program": "dft", "energy_above_hull_meV_per_atom": 108, "magnetic_order": "none"}, "notes_on_the_results": {"notes": ["By Löwdin's projections, Sn1's valence shell holds 1.34 s and 3.03 p electrons, of which the p orbital along the axis of Vzz holds 1.12 electrons, and the two across it 0.95 each on average; Sn2's valence shell holds 1.46 s and 3.18 p electrons, of which the p orbital along the axis of Vzz holds 1.07 electrons, and the two across it 1.05 each on average. These counts move charge from anions to cations, so they compare only between sites with like neighbours, and to about 0.03 electron. In our tests an imbalance of under 0.2 electron followed the gradient poorly. In a few test crystals an s electron was worth about +3.6 mm/s of shift, and a p electron −0.4."]}, "run_times": {"this_property": ["r²SCAN single point with electric field gradients (10 atoms, 2,250 k-points): 34 s on 16 vCPUs (AMD EPYC).", "r²SCAN single point with electric field gradients (10 atoms, 968 k-points): 57 s on 4 vCPUs (AMD EPYC).", "r²SCAN single point (10 atoms, 486 k-points): 51 s on 4 vCPUs (AMD EPYC).", "Together these used 16 vCPU-minutes."]}}